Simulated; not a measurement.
{"formula": "SmRh3B", "space_group": "Pm-3m", "property": "orbital make-up of the electronic states", "method": {"name": "r²SCAN, with Löwdin's projections of the states", "program": "our DFT code", "known_error": "In our tests on 61 crystals, our DFT code and VASP agreed within 0.05 eV on a centre and 1 point on a share nine times in ten, but another choice of orbitals often changes a share by 10 to 60% of itself, and typically moves a centre by 0.1 eV, or by 0.3 for an early metal's d and 0.7 for a metal's p."}, "notes": ["Our DFT code projects the states on free atoms' orbitals, made orthogonal by Löwdin's method, and our own script averages over energy, so counts and shares are approximate.", "A shell's centre is the mean energy of the middle 80% of its filled states, over all its element's atoms, and its marks are the means around their 10% and 90% points. Its count includes its share of the bonds, so a formally empty shell has one too.", "Energies are from the Fermi level, and states are counted down to −12 eV, or −17 for Sm 5d and B 2p. A shell may have gaps between its marks, so its centre is a mean and needn't be a level. Weight in a distant band can pull a mark far out, and the centre too.", "Densities of states are of both spins, and are converged to about 5%, except beside narrow peaks and in dips. Those at the Fermi level are averaged over about 0.1 eV, so beside a steep edge they take in its tail.", "The rest of the states lies in shells that aren't named, such as most elements' outer s, or in no orbital, as between the atoms. Most metals' empty p shells aren't projected on, so their neighbours' counts and shares take in part of that weight.", "The d shell of Sm is wide enough to take in part of the neighbours' states, so its weight in the filled states and at the Fermi level can be too high.", "The remaining notes are on the crystal's structure and ground state.", "Sm is calculated as trivalent, with its 4f electrons held in the core, so their moment and levels are left out. Its PAW file is pslibrary's, regenerated with an added f projector that was set by agreement with VASP."], "caution": "The crystal's structure or ground state is in some doubt; see the notes after the results.", "structure": {"cell": {"a": 4.204}, "sites": [["Sm", "1a", 0, 0, 0], ["Rh", "3c", 0, 0.5, 0.5], ["B", "1b", 0.5, 0.5, 0.5]], "relaxed_in": "r²SCAN", "starting_structure": "a measured one from the Crystallography Open Database"}, "values": {"filled_shells": {"Sm 5d": {"electrons_per_atom": 2.1, "centre_eV": -2.66, "lower_mark_eV": -4.7, "upper_mark_eV": -0.9}, "Rh 4d": {"electrons_per_atom": 8.3, "centre_eV": -2.48, "lower_mark_eV": -4.8, "upper_mark_eV": -0.8}, "B 2p": {"electrons_per_atom": 2.4, "centre_eV": -4.24, "lower_mark_eV": -5.9, "upper_mark_eV": -1.3}}, "states_at_the_fermi_level_per_eV_per_atom": 0.57, "mean_states_per_eV_per_atom_in_ranges_from_the_fermi_level": {"−1.5 to 0 eV": 1.06, "−0.3 to 0 eV": 0.62, "0 to 0.3 eV": 0.45, "0 to 1.5 eV": 0.18}, "shares_at_the_fermi_level_percent": {"Rh 4d": 92, "Sm 5d": 3, "B 2p": 1, "the rest": 5}, "states_at_the_fermi_level_per_eV_per_atom_of_its_element": {"Sm 5d": 0.073, "Rh 4d": 0.87, "B 2p": 0.028}}, "ground_state": {"method": "r²SCAN", "program": "our DFT code", "energy_above_hull_meV_per_atom": 0, "magnetic_order_without_4f_moments": "ferromagnetic", "kind_of_order_is_decided_in_this_method": false}, "notes_on_the_results": {"notes": ["Within 1.5 eV of the Fermi level the density of states, per eV and atom and averaged over about 0.1 eV, is highest (2.01) at −1.35 eV. Within 1.5 eV of the Fermi level it is lowest (0.040) at +0.70 eV.", "The remaining notes are on the crystal's structure and ground state.", "The magnetic order is undecided, since the lowest states are too close to rank with confidence. DFT often gives a metal weak moments, outside its 4f shells, that the real one lacks, so this one's may not be real."]}, "run_times": {"this_property": ["Our DFT code, r²SCAN single point with density of states (5 atoms, 9×9×9 k-mesh, 16×16×16 k-mesh for the density of states, spin-polarised): 31 s on 4 vCPUs (AMD EPYC)."]}}